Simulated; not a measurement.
{"formula": "Rb2CeSc2S6", "space_group": "C2/m", "property": "relaxed structure and formation energy", "method": {"name": "r²SCAN+rVV10", "program": "dft", "known_error": "On compounds with a large volume per atom in our tests, it missed measured formation enthalpies by 0.06 eV per atom and volumes by 1.7% on average. Its competing phases and elements may have used any of our builds. Put on one zero, their energies agreed within 0.13 meV per atom in nine of ten, but about one magnetic run in fifty ended in another state."}, "notes": ["A learned potential took the relaxation's first steps, and DFT finished it. No distortion of lower symmetry was looked for, except any that an order of spins or orbitals brings, so the crystal may be unstable against one.", "The hull is built from a list of measured and predicted phases of these elements, in the same method. Most of those were relaxed by a learned potential and then loosely by DFT, which in a few left the potential's cell as it was.", "In our tests the cohesive energies of 22 transition metals missed by 0.4 eV per atom on average, and a compound carries its elements' errors in proportion.", "A label such as S1 counts that element's sites, in the structure's order.", "The formation energy is relative to bcc Rb, fcc Ce, hcp Sc (ferromagnetic in r²SCAN+rVV10, unlike the real metal; the moments lower that metal by about 40 meV per Sc atom) and orthorhombic S₈.", "Our list of phases has no other structure of this formula, so none was compared.", "r²SCAN leaves the 4f electron of trivalent Ce at the Fermi level, which can make an insulator a metal. A partly filled 4f shell has several states in r²SCAN, and a calculation can end in one that is up to 0.1 eV per atom above the lowest.", "The gap in r²SCAN+rVV10 is typically 20 to 30% too narrow, by our tests."], "caution": "Some of these results are doubtful; see the notes after them.", "structure": {"cell": {"a": 6.66, "b": 11.619, "c": 8.043, "beta": 105.92}, "sites": [["Rb", "4g", 0, 0.1653, 0], ["Ce", "2c", 0, 0, 0.5], ["Sc", "4h", 0, 0.3332, 0.5], ["S", "4i", 0.2857, 0, 0.3156], ["S", "8j", 0.2328, 0.173, 0.6835]], "relaxed_in": "r²SCAN+rVV10", "before_relaxation": {"source": "a calculated one from the Alexandria database", "space_group": "C2/m", "cell": {"a": 6.709, "b": 11.705, "c": 8.152, "beta": 105.96}, "sites": [["Rb", "4g", 0, 0.1655, 0], ["Ce", "2c", 0, 0, 0.5], ["Sc", "4h", 0, 0.3332, 0.5], ["S", "4i", 0.2853, 0, 0.3184], ["S", "8j", 0.232, 0.1731, 0.6813]]}}, "values": {"formation_energy_eV_per_atom": -2.026, "energy_above_hull_meV_per_atom": 19, "cohesive_energy_eV_per_atom": 5.02, "band_gap_eV": 1.4, "gap_is_direct": true, "least_direct_gap_eV": 1.4, "density_g_per_cm3": 3.29, "volume_Å3_per_atom": 27.2, "magnetic_order": "none", "dimensions_of_bonding": 3, "is_polar": false, "nearest_neighbours_Å": {"Sc–S": 2.61, "Ce–S": 2.71, "Rb–S": 3.27}, "neighbours": {"Rb": "6 S (2 at 3.27, 2 at 3.32 and 2 at 3.33 Å)", "Ce": "6 S at 2.71 Å [CeS₆ octahedron, angles 84 to 96°]", "Sc": "6 S at 2.61 Å [ScS₆ octahedron, angles 84 to 93°]", "S1": "2 Sc at 2.61 Å, 1 Ce at 2.71 Å and 2 Rb at 3.33 Å", "S2": "2 Sc at 2.61 Å, 1 Ce at 2.71 Å and 2 Rb at 3.27 and 3.32 Å"}, "shortest_distances_of_other_pairs_Å": {"Rb–Rb": 3.84, "Sc–Sc": 3.85, "Ce–Sc": 3.85}, "lowest_mixture_of_other_formulas": [{"formula": "RbScS2", "space_group": "R-3m", "share_of_atoms": 0.643, "formation_energy_eV_per_atom": -2.024}, {"formula": "Ce3S5", "space_group": "Pnma", "share_of_atoms": 0.168, "formation_energy_eV_per_atom": -2.321, "structure_is_by_analogy": true}, {"formula": "RbCe2S6", "space_group": "Immm", "share_of_atoms": 0.126, "formation_energy_eV_per_atom": -1.725, "structure_is_by_analogy": true}, {"formula": "RbSc3S5", "space_group": "Pnma", "share_of_atoms": 0.063, "formation_energy_eV_per_atom": -2.165, "structure_is_by_analogy": true}], "energy_above_that_mixture_meV_per_atom": 19}, "notes_on_the_results": {"notes": ["Through its 6 S, Ce shares edges with 6 Sc. Through its 6 S, Sc shares edges with 3 Ce and 3 Sc. That count leaves out Rb.", "The relaxed crystal is itself among the listed phases, one from Alexandria.", "No moments survive from a start with parallel spins.", "The band gap is direct, at Γ. The conduction bands are as low at the zone-boundary point k = (0.5, 0.5, −0.5), to within 0.01 eV. Here k is in the reciprocal axes of the conventional cell.", "Its Ce comes out tetravalent, with no moment, which is doubtful in a compound without N, O, F or Cl: in our tests Ce was trivalent in all 30 such compounds that had a gap and a measured structure, though most of their formulas ask for that. So the real crystal, if it exists, may have moments on Ce, and then a narrower gap or none, whatever the method's usual error."]}, "run_times": {"relaxation_and_ground_state": ["The learned potential PET-MAD, first guess at the structure, which DFT may not use (11 atoms): 11 s on 4 vCPUs (Intel Xeon).", "r²SCAN+rVV10 single point (11 atoms, 30 k-points, spin-polarised): 27 s on 4 vCPUs (Intel Xeon).", "r²SCAN+rVV10 single point (11 atoms, 180 k-points): 10 s on 16 vCPUs (AMD EPYC).", "r²SCAN+rVV10 relaxation (11 atoms, 30 k-points, 4 steps): 20 s on 16 vCPUs (Intel Xeon).", "r²SCAN+rVV10 single point with band energies, 2 runs (11 atoms, 40 k-points): 8 s (bands at 49 k-points) and 10 s (bands at 77 k-points) on 16 vCPUs (AMD EPYC).", "Together these used 15 vCPU-minutes."]}}